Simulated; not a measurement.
{"formula": "CaPb2SnBr8", "space_group": "P2/m", "property": "effective masses", "method": {"name": "r²SCAN+rVV10 without spin–orbit coupling or phonons, as the bare bands' conductivity masses, averaged over each edge's carriers at 300 K", "program": "The DFT code and BoltzTraP2 26.3.1", "known_error": "Without spin–orbit coupling, masses in compounds of Tl, Pb, Bi, Po or At can be far off, and in our tests on two lead chalcogenides were about four times the measured ones or more."}, "notes": ["A carrier's mass is the harmonic mean over directions.", "The distance to the next band is the least at one k-point, among the states within 0.1 eV of the edge.", "Spin–orbit coupling on its heavy atoms can change the masses markedly.", "Coordinates of k are in the reciprocal axes of the conventional cell.", "The remaining notes are on the crystal's structure and ground state.", "Without spin–orbit coupling, the gap in r²SCAN+rVV10 of a halide of Tl or Pb is typically about 10% too narrow.", "With spin–orbit coupling a gap in r²SCAN+rVV10 is usually too narrow, so it needn't be nearer the real one than the gap without."], "structure": {"cell": {"a": 6.703, "b": 8.82, "c": 7.046, "beta": 90.16}, "sites": [["Ca", "1a", 0, 0, 0], ["Pb", "2l", 0.5, 0.2475, 0.5], ["Sn", "1b", 0, 0.5, 0], ["Br", "2m", 0.2377, 0, 0.6574], ["Br", "2n", 0.2431, 0.5, 0.6508], ["Br", "4o", 0.246, 0.2442, 0.144]], "relaxed_in": "r²SCAN+rVV10", "starting_structure": "a calculated one from the Alexandria database"}, "values": {"electron_mass_mₑ": 0.78, "electron_masses_by_direction_mₑ": {"along b": 0.42, "at 10° from c": 0.93, "at 10° from the normal to the bc plane": 2.7}, "electron_density_of_states_mass_mₑ": 1.6, "effective_density_of_conduction_states_at_300_K_per_cm3": 4.9e+19, "conduction_bottom_at": "near k = (0.18, 0, −0.05)", "distance_to_the_next_conduction_band_eV": 0.2, "hole_mass_mₑ": 0.93, "hole_masses_by_direction_mₑ": {"along b": 0.63, "at 15° from [101]": 0.8, "at 18° from [10−1]": 2.7}, "hole_density_of_states_mass_mₑ": 1.2, "effective_density_of_valence_states_at_300_K_per_cm3": 3.2e+19, "valence_top_at": "zone-boundary point k = (0, 0.5, 0)", "distance_to_the_next_valence_band_eV": 0.82}, "ground_state": {"method": "r²SCAN+rVV10", "program": "dft", "energy_above_hull_meV_per_atom": 41, "magnetic_order": "none"}, "run_times": {"this_property": ["r²SCAN+rVV10 single point with band energies, 6 runs (12 atoms, 24 k-points): from 9 s (bands at 40 k-points) to 27 s (bands at 320 k-points) on 16 vCPUs, summing to 97 s.", "r²SCAN+rVV10 single point with band energies (12 atoms, 24 k-points, bands at 1 k-point): 10 s on 4 vCPUs (Intel Xeon).", "BoltzTraP2, band interpolation and Boltzmann transport (12 atoms, 4 bands, 791 irreducible k-points): 23 s on 4 vCPUs (AMD EPYC).", "Together these used 28 vCPU-minutes."]}}